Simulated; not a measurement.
{"formula": "ZnTe", "space_group": "F-43m", "property": "the gap and the moments in a hybrid functional", "method": {"name": "a hybrid functional, starting from the crystal as relaxed in r²SCAN+rVV10", "program": "dft", "settings": {"hybrid": "r2SCANh"}, "run_in": "r²SCANh", "as_run": ["The DFT code calculated the crystal as relaxed in r²SCAN+rVV10, with no atom moved, in r²SCANh, which has 10% exact exchange at every range, with the rest of exchange and correlation from r²SCAN."], "in_general": "Bands and any moments are made self-consistent in the hybrid from the ground state's magnetic order, with atoms held and without spin–orbit coupling. The less a crystal screens, the more exact exchange it needs. In our tests against 125 nonmagnetic solids' measured gaps, HSE06 was mostly nearer where PBE0 gave under 5 eV, which averaged 0.5 too wide. PBE0 was nearer above. Beyond 6.5 eV both fell short. The DFT code gives the levels and the moments, and our own scripts find the band edges among them.", "caveats": ["Spin–orbit coupling, which is left out, may narrow this gap. In our tests on 257 tellurides, pooled over methods from PBE and r²SCAN to hybrids and G₀W₀, it took 0.2 eV off the gap in the median, and up to 0.6."]}, "notes": ["The DFT code calculated the crystal as relaxed in r²SCAN+rVV10, with no atom moved, in r²SCANh, which has 10% exact exchange at every range, with the rest of exchange and correlation from r²SCAN."], "structure": {"cell": {"a": 6.082}, "sites": [["Zn", "4a", 0, 0, 0], ["Te", "4c", 0.25, 0.25, 0.25]], "relaxed_in": "r²SCAN+rVV10", "starting_structure": "a measured one from the Crystallography Open Database"}, "values": {"band_gap_by_r²SCANh_in_eV": 2.43}, "notes_on_the_results": {"notes": ["Band gap (r²SCANh): 2.43 eV, direct, at Γ. Spin–orbit coupling, which is left out, may narrow this gap. In our tests on 257 tellurides, pooled over methods from PBE and r²SCAN to hybrids and G₀W₀, it took 0.2 eV off the gap in the median, and up to 0.6. r²SCAN+rVV10's own gap is 1.83 eV, and direct."]}, "run_times": {"this_calculation": ["r²SCANh single point with band energies (2 atoms, 6×6×6 k-mesh, bands at 3 k-points): 7 s on 16 vCPUs (Intel Xeon)."]}}